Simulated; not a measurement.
{"material": "amorphous Al₂Si₂O₇ on GaN", "family": "amorphous insulators on GaN and silicon carbide", "design": {"channel": "GaN", "host": "Si", "guest": "Al", "share": 0.5, "nitrogen": 0}, "what": "one periodic stack of amorphous Al₂Si₂O₇ and GaN(0001), with two interfaces", "formula": "Al22Ga120H18N120O86Si22", "method": "Quenched from the melt with the learned potential PET-MAD, and partly relaxed in r²SCAN with the channel's inner planes held. The barriers use this stack's line-up, HSE06 edges for the channel, and dielectric-dependent PBE0 edges for the vibrating glass. The channel is two mirrored halves, whose backs are capped with hydrogen and face each other across a gap.", "check_against_measurements": {"summary": "Barriers for holes were compared with 18 photoemission values from three groups, mostly of simple oxides on GaN. A change of insulator within one group's values was 0.63 eV off, against 1.03 eV for predicting no change, but among the metal oxides alone it was hardly better than predicting no change. Barriers for electrons failed the same check (1.6 eV off, no better than no change), and oxynitrides, the interface's own dipole and the other properties are unchecked.", "properties": {"barrier for holes": {"bar": "missed, with an error in a change of 0.63 eV, where 0.5 was allowed and predicting no change gives 1.03", "least_change_taken_as_resolved": "0.65 eV"}}, "failed": {"barrier for electrons": "an error in a change of 1.63 eV, against a bar of 0.50 and 1.60 for predicting no change"}}, "known_limit": "Against 12 measured cases on GaN and SiC, ten of this method's conduction edges were within about 0.8 eV, as often high as low. MgO's was about 3 eV too low, and that of an oxide of Al and Ti 1.5 eV too high. So a change in the barrier for electrons between insulators was no better than predicting none.", "caveats": ["By our own rule, a cell is partly crystallised if its cations' strongest Bragg peak is over half a perfect crystal's. Glassy ones have 0.15 to 0.4 of it, and some lie between.", "The hybrid's gaps of these glasses can miss those of real films by about 2 eV either way. Silica's is 9.9 eV against a measured 8.9 (Afanas'ev and Stesmans, 2000), and MgO's barriers on GaN are 2.3 eV for holes and 0.1 for electrons, against a measured 1.2 and 2.8 (Supardan and colleagues, 2019)."], "against_photoemission": "This very pair wasn't compared. In the check's Al₂O₃ on GaN, the insulator's conduction edge over the channel's valence edge is 0.13 eV above the median of 3 series of measurements (whose values span 0.8 eV), and the barrier for holes is within 0.1 eV of the median of 2 series of measurements (whose values span 0.8 eV). In the check's Al₀.₆₄Ti₀.₃₆O₁.₆₈ on GaN, the insulator's conduction edge over the channel's valence edge is 1.55 eV above one group's measured value, and the barrier for holes is 0.66 eV above one group's measured value. In the check's SiO₂ on GaN, the barrier for holes is within 0.1 eV of the median of 2 series of measurements (whose values span 1.2 eV). This design may miss by another amount.", "quench_ps": 13.8, "partly_crystallised": false, "strongest_bragg_peak_of_the_cations": 0.221, "barriers_ev": {"electrons": 3.497, "holes": 1.905}, "r2scan_gap_at_one_k_point_ev": 2.007, "largest_force_left_ev_angstrom": 0.09, "structure_from_learned_potential": {"lattice_angstrom": [[9.567, 5.524, 0.0], [-9.567, 5.524, 0.0], [0.0, 0.0, 46.854]], "sites_fractional": [["Ga", 0.0003, 0.5022, 0.5992], ["Ga", 0.1692, 0.8399, 0.5951], ["Ga", 0.9918, 0.9883, 0.6033], ["Ga", 0.1664, 0.3344, 0.5989], ["Ga", 0.3325, 0.6705, 0.5992], ["Ga", 0.3363, 0.1693, 0.598], ["Ga", 0.5063, 0.5057, 0.5971], ["Ga", 0.6614, 0.8323, 0.602], ["Ga", 0.4993, 0.0041, 0.5985], ["Ga", 0.6709, 0.3373, 0.597], ["Ga", 0.839, 0.6874, 0.5988], ["Ga", 0.8276, 0.1611, 0.6003], ["N", 0.1672, 0.6686, 0.5851], ["N", 0.3378, 0.0066, 0.5835], ["N", 0.1633, 0.1646, 0.5875], ["N", 0.3338, 0.5021, 0.5865], ["N", 0.497, 0.8354, 0.5855], ["N", 0.5025, 0.3378, 0.5835], ["N", 0.6672, 0.6723, 0.5846], ["N", 0.8304, 0.9963, 0.5868], ["N", 0.6683, 0.1685, 0.585], ["N", 0.8374, 0.5116, 0.5869], ["N", 0.0046, 0.8393, 0.5824], ["N", 0.9971, 0.3303, 0.5863], ["Ga", 0.1669, 0.6669, 0.5433], ["Ga", 0.3347, 0.0015, 0.5426], ["Ga", 0.1652, 0.1648, 0.5446], ["Ga", 0.3334, 0.5003, 0.5436], ["Ga", 0.5003, 0.8337, 0.5439], ["Ga", 0.5001, 0.3336, 0.5428], ["Ga", 0.6673, 0.6683, 0.5434], ["Ga", 0.8333, 0.9986, 0.5449], ["Ga", 0.667, 0.1663, 0.5434], ["Ga", 0.8343, 0.5027, 0.5441], ["Ga", 1.0, 0.8346, 0.5423], ["Ga", 0.9989, 0.3319, 0.544], ["N", 0.0, 0.5, 0.5297], ["N", 0.1667, 0.8333, 0.5297], ["N", 0.0, 0.0, 0.5297], ["N", 0.1667, 0.3333, 0.5297], ["N", 0.3333, 0.6667, 0.5297], ["N", 0.3333, 0.1667, 0.5297], ["N", 0.5, 0.5, 0.5297], ["N", 0.6667, 0.8333, 0.5297], ["N", 0.5, 0.0, 0.5297], ["N", 0.6667, 0.3333, 0.5297], ["N", 0.8333, 0.6667, 0.5297], ["N", 0.8333, 0.1667, 0.5297], ["Ga", 0.0, 0.5, 0.488], ["Ga", 0.1667, 0.8333, 0.488], ["Ga", 0.0, 0.0, 0.488], ["Ga", 0.1667, 0.3333, 0.488], ["Ga", 0.3333, 0.6667, 0.488], ["Ga", 0.3333, 0.1667, 0.488], ["Ga", 0.5, 0.5, 0.488], ["Ga", 0.6667, 0.8333, 0.488], ["Ga", 0.5, 0.0, 0.488], ["Ga", 0.6667, 0.3333, 0.488], ["Ga", 0.8333, 0.6667, 0.488], ["Ga", 0.8333, 0.1667, 0.488], ["N", 0.1667, 0.6667, 0.4743], ["N", 0.3333, 1.0, 0.4743], ["N", 0.1667, 0.1667, 0.4743], ["N", 0.3333, 0.5, 0.4743], ["N", 0.5, 0.8333, 0.4743], ["N", 0.5, 0.3333, 0.4743], ["N", 0.6667, 0.6667, 0.4743], ["N", 0.8333, 1.0, 0.4743], ["N", 0.6667, 0.1667, 0.4743], ["N", 0.8333, 0.5, 0.4743], ["N", 0.0, 0.8333, 0.4743], ["N", 1.0, 0.3333, 0.4743], ["Ga", 0.1667, 0.6667, 0.4325], ["Ga", 0.3333, 1.0, 0.4325], ["Ga", 0.1667, 0.1667, 0.4325], ["Ga", 0.3333, 0.5, 0.4325], ["Ga", 0.5, 0.8333, 0.4325], ["Ga", 0.5, 0.3333, 0.4325], ["Ga", 0.6667, 0.6667, 0.4325], ["Ga", 0.8333, 1.0, 0.4325], ["Ga", 0.6667, 0.1667, 0.4325], ["Ga", 0.8333, 0.5, 0.4325], ["Ga", 0.0, 0.8333, 0.4325], ["Ga", 1.0, 0.3333, 0.4325], ["N", 0.0, 0.5, 0.4189], ["N", 0.1667, 0.8333, 0.4189], ["N", 0.0, 0.0, 0.4189], ["N", 0.1667, 0.3333, 0.4189], ["N", 0.3333, 0.6667, 0.4189], ["N", 0.3333, 0.1667, 0.4189], ["N", 0.5, 0.5, 0.4189], ["N", 0.6667, 0.8333, 0.4189], ["N", 0.5, 0.0, 0.4189], ["N", 0.6667, 0.3333, 0.4189], ["N", 0.8333, 0.6667, 0.4189], ["N", 0.8333, 0.1667, 0.4189], ["Ga", 0.0, 0.5, 0.3771], ["Ga", 0.1667, 0.8333, 0.3771], ["Ga", 0.0, 0.0, 0.3771], ["Ga", 0.1667, 0.3333, 0.3771], ["Ga", 0.3333, 0.6667, 0.3771], ["Ga", 0.3333, 0.1667, 0.3771], ["Ga", 0.5, 0.5, 0.3771], ["Ga", 0.6667, 0.8333, 0.3771], ["Ga", 0.5, 0.0, 0.3771], ["Ga", 0.6667, 0.3333, 0.3771], ["Ga", 0.8333, 0.6667, 0.3771], ["Ga", 0.8333, 0.1667, 0.3771], ["N", 0.1667, 0.6667, 0.3634], ["N", 0.3333, 1.0, 0.3634], ["N", 0.1667, 0.1667, 0.3634], ["N", 0.3333, 0.5, 0.3634], ["N", 0.5, 0.8333, 0.3634], ["N", 0.5, 0.3333, 0.3634], ["N", 0.6667, 0.6667, 0.3634], ["N", 0.8333, 1.0, 0.3634], ["N", 0.6667, 0.1667, 0.3634], ["N", 0.8333, 0.5, 0.3634], ["N", 0.0, 0.8333, 0.3634], ["N", 1.0, 0.3333, 0.3634], ["H", 0.3333, 1.0, 0.3417], ["H", 0.1667, 0.1667, 0.3417], ["H", 0.3333, 0.5, 0.3417], ["H", 0.5, 0.8333, 0.3417], ["H", 0.6667, 0.6667, 0.3417], ["H", 0.6667, 0.1667, 0.3417], ["H", 0.8333, 0.5, 0.3417], ["H", 0.0, 0.8333, 0.3417], ["H", 1.0, 0.3333, 0.3417], ["Ga", 0.0068, 0.5012, 0.9978], ["Ga", 0.1682, 0.8231, 0.999], ["Ga", 0.9955, 0.9937, 0.0042], ["Ga", 0.1617, 0.3285, 0.0072], ["Ga", 0.3467, 0.6621, 0.9996], ["Ga", 0.3284, 0.158, 0.0017], ["Ga", 0.4924, 0.4944, 0.001], ["Ga", 0.6672, 0.8302, 0.9978], ["Ga", 0.5095, 0.0123, 0.9956], ["Ga", 0.6716, 0.3361, 0.0016], ["Ga", 0.8355, 0.666, 0.0003], ["Ga", 0.8356, 0.1627, 0.0004], ["N", 0.178, 0.6648, 0.013], ["N", 0.3351, 0.9943, 0.0122], ["N", 0.165, 0.1635, 0.015], ["N", 0.3284, 0.4925, 0.0159], ["N", 0.5035, 0.8397, 0.011], ["N", 0.4962, 0.3282, 0.0139], ["N", 0.6644, 0.6616, 0.013], ["N", 0.8307, 0.9951, 0.0157], ["N", 0.6721, 0.1681, 0.0138], ["N", 0.8413, 0.5028, 0.0136], ["N", 0.0057, 0.8304, 0.0145], ["N", 0.9981, 0.333, 0.0142], ["Ga", 0.1683, 0.6664, 0.0548], ["Ga", 0.3341, 0.998, 0.0546], ["Ga", 0.1668, 0.1655, 0.057], ["Ga", 0.334, 0.5008, 0.0571], ["Ga", 0.5013, 0.8357, 0.0539], ["Ga", 0.4998, 0.333, 0.0556], ["Ga", 0.6671, 0.6672, 0.0549], ["Ga", 0.8319, 0.9992, 0.0561], ["Ga", 0.6668, 0.1659, 0.0551], ["Ga", 0.8351, 0.5009, 0.0552], ["Ga", 0.001, 0.832, 0.0558], ["Ga", 0.9977, 0.3336, 0.0561], ["N", 0.0, 0.5, 0.0691], ["N", 0.1667, 0.8333, 0.0691], ["N", 0.0, 0.0, 0.0691], ["N", 0.1667, 0.3333, 0.0691], ["N", 0.3333, 0.6667, 0.0691], ["N", 0.3333, 0.1667, 0.0691], ["N", 0.5, 0.5, 0.0691], ["N", 0.6667, 0.8333, 0.0691], ["N", 0.5, 0.0, 0.0691], ["N", 0.6667, 0.3333, 0.0691], ["N", 0.8333, 0.6667, 0.0691], ["N", 0.8333, 0.1667, 0.0691], ["Ga", 0.0, 0.5, 0.1109], ["Ga", 0.1667, 0.8333, 0.1109], ["Ga", 0.0, 0.0, 0.1109], ["Ga", 0.1667, 0.3333, 0.1109], ["Ga", 0.3333, 0.6667, 0.1109], ["Ga", 0.3333, 0.1667, 0.1109], ["Ga", 0.5, 0.5, 0.1109], ["Ga", 0.6667, 0.8333, 0.1109], ["Ga", 0.5, 0.0, 0.1109], ["Ga", 0.6667, 0.3333, 0.1109], ["Ga", 0.8333, 0.6667, 0.1109], ["Ga", 0.8333, 0.1667, 0.1109], ["N", 0.1667, 0.6667, 0.1245], ["N", 0.3333, 1.0, 0.1245], ["N", 0.1667, 0.1667, 0.1245], ["N", 0.3333, 0.5, 0.1245], ["N", 0.5, 0.8333, 0.1245], ["N", 0.5, 0.3333, 0.1245], ["N", 0.6667, 0.6667, 0.1245], ["N", 0.8333, 1.0, 0.1245], ["N", 0.6667, 0.1667, 0.1245], ["N", 0.8333, 0.5, 0.1245], ["N", 0.0, 0.8333, 0.1245], ["N", 1.0, 0.3333, 0.1245], ["Ga", 0.1667, 0.6667, 0.1663], ["Ga", 0.3333, 1.0, 0.1663], ["Ga", 0.1667, 0.1667, 0.1663], ["Ga", 0.3333, 0.5, 0.1663], ["Ga", 0.5, 0.8333, 0.1663], ["Ga", 0.5, 0.3333, 0.1663], ["Ga", 0.6667, 0.6667, 0.1663], ["Ga", 0.8333, 1.0, 0.1663], ["Ga", 0.6667, 0.1667, 0.1663], ["Ga", 0.8333, 0.5, 0.1663], ["Ga", 0.0, 0.8333, 0.1663], ["Ga", 1.0, 0.3333, 0.1663], ["N", 0.0, 0.5, 0.18], ["N", 0.1667, 0.8333, 0.18], ["N", 0.0, 0.0, 0.18], ["N", 0.1667, 0.3333, 0.18], ["N", 0.3333, 0.6667, 0.18], ["N", 0.3333, 0.1667, 0.18], ["N", 0.5, 0.5, 0.18], ["N", 0.6667, 0.8333, 0.18], ["N", 0.5, 0.0, 0.18], ["N", 0.6667, 0.3333, 0.18], ["N", 0.8333, 0.6667, 0.18], ["N", 0.8333, 0.1667, 0.18], ["Ga", 0.0, 0.5, 0.2217], ["Ga", 0.1667, 0.8333, 0.2217], ["Ga", 0.0, 0.0, 0.2217], ["Ga", 0.1667, 0.3333, 0.2217], ["Ga", 0.3333, 0.6667, 0.2217], ["Ga", 0.3333, 0.1667, 0.2217], ["Ga", 0.5, 0.5, 0.2217], ["Ga", 0.6667, 0.8333, 0.2217], ["Ga", 0.5, 0.0, 0.2217], ["Ga", 0.6667, 0.3333, 0.2217], ["Ga", 0.8333, 0.6667, 0.2217], ["Ga", 0.8333, 0.1667, 0.2217], ["N", 0.1667, 0.6667, 0.2354], ["N", 0.3333, 1.0, 0.2354], ["N", 0.1667, 0.1667, 0.2354], ["N", 0.3333, 0.5, 0.2354], ["N", 0.5, 0.8333, 0.2354], ["N", 0.5, 0.3333, 0.2354], ["N", 0.6667, 0.6667, 0.2354], ["N", 0.8333, 1.0, 0.2354], ["N", 0.6667, 0.1667, 0.2354], ["N", 0.8333, 0.5, 0.2354], ["N", 0.0, 0.8333, 0.2354], ["N", 1.0, 0.3333, 0.2354], ["H", 0.3333, 1.0, 0.2572], ["H", 0.1667, 0.1667, 0.2572], ["H", 0.3333, 0.5, 0.2572], ["H", 0.5, 0.8333, 0.2572], ["H", 0.6667, 0.6667, 0.2572], ["H", 0.6667, 0.1667, 0.2572], ["H", 0.8333, 0.5, 0.2572], ["H", 0.0, 0.8333, 0.2572], ["H", 1.0, 0.3333, 0.2572], ["Al", 0.0739, 0.639, 0.9351], ["O", 0.1166, 0.7195, 0.6746], ["Si", 0.2326, 0.6184, 0.8771], ["O", 0.7134, 0.8815, 0.9608], ["Al", 0.416, 0.8367, 0.7236], ["O", 0.6687, 0.3553, 0.9638], ["O", 0.9296, 0.9393, 0.8672], ["O", 0.2991, 0.99, 0.6796], ["O", 0.5248, 0.2291, 0.7768], ["O", 0.6709, 0.2945, 0.7278], ["O", 0.9908, 0.2246, 0.6799], ["Al", 0.5421, 0.2393, 0.8155], ["O", 0.0459, 0.9104, 0.6798], ["Al", 0.8456, 0.6877, 0.7414], ["O", 0.8239, 0.4, 0.7809], ["O", 0.0228, 0.4889, 0.6372], ["O", 0.6714, 0.9085, 0.776], ["Si", 0.8309, 0.3059, 0.8058], ["Si", 0.798, 0.423, 0.8972], ["O", 0.3677, 0.5178, 0.9171], ["O", 0.2141, 0.2383, 0.9202], ["Si", 0.2513, 0.0078, 0.8061], ["O", 0.2933, 0.924, 0.7818], ["O", 0.3477, 0.3363, 0.8682], ["Si", 0.3291, 0.2383, 0.9402], ["O", 0.9933, 0.6686, 0.7311], ["Al", 0.075, 0.0086, 0.7592], ["O", 0.1642, 0.4379, 0.8768], ["O", 0.0631, 0.674, 0.7924], ["O", 0.8328, 0.1733, 0.7924], ["O", 0.7592, 0.6678, 0.6835], ["O", 0.6726, 0.8908, 0.8617], ["O", 0.1057, 0.8949, 0.8217], ["O", 0.8275, 0.9551, 0.6814], ["O", 0.9024, 0.1611, 0.8586], ["O", 0.3762, 0.1831, 0.7243], ["O", 0.2294, 0.2086, 0.6822], ["O", 0.8723, 0.8179, 0.6298], ["O", 0.3541, 0.4677, 0.8139], ["Al", 0.8708, 0.0024, 0.7244], ["O", 0.5823, 0.6144, 0.8531], ["O", 0.9342, 0.0413, 0.7655], ["O", 0.1632, 0.8939, 0.6312], ["O", 0.8511, 0.6649, 0.8242], ["Si", 0.9312, 0.9101, 0.9004], ["O", 0.9851, 0.4027, 0.8233], ["O", 0.699, 0.2512, 0.8268], ["O", 0.8747, 0.558, 0.9225], ["O", 0.1907, 0.9513, 0.7379], ["Si", 0.7827, 0.6385, 0.9324], ["O", 0.2408, 0.7315, 0.7324], ["O", 0.7834, 0.1141, 0.6389], ["Al", 0.6815, 0.3769, 0.7611], ["O", 0.4423, 0.8608, 0.6845], ["O", 0.7753, 0.0857, 0.7237], ["O", 0.9193, 0.4118, 0.8826], ["O", 0.5305, 0.7826, 0.7295], ["Si", 0.405, 0.6142, 0.7982], ["O", 0.8862, 0.0129, 0.9168], ["O", 0.8563, 0.7024, 0.9623], ["Si", 0.5925, 0.2283, 0.9412], ["O", 0.725, 0.4848, 0.8774], ["Si", 0.9851, 0.7572, 0.8054], ["Al", 0.5309, 0.2658, 0.7053], ["Al", 0.7088, 0.555, 0.8456], ["Al", 0.1298, 0.5822, 0.8127], ["O", 0.4624, 0.6306, 0.9704], ["O", 0.461, 0.6075, 0.6826], ["O", 0.1427, 0.5163, 0.689], ["Al", 0.1113, 0.9459, 0.9479], ["O", 0.5649, 0.1369, 0.6872], ["O", 0.6028, 0.7937, 0.6386], ["Si", 0.8364, 0.9976, 0.852], ["Si", 0.1494, 0.8677, 0.6641], ["O", 0.9895, 0.9896, 0.9643], ["O", 0.1735, 0.6421, 0.8476], ["O", 0.3893, 0.38, 0.9618], ["O", 0.263, 0.611, 0.7891], ["O", 0.0193, 0.1032, 0.6409], ["O", 0.0755, 0.9276, 0.9124], ["O", 0.5215, 0.6397, 0.7737], ["Si", 0.449, 0.0006, 0.6696], ["Al", 0.1045, 0.637, 0.7066], ["O", 0.6148, 0.5563, 0.9367], ["O", 0.0576, 0.5219, 0.9611], ["Si", 0.4619, 0.5363, 0.9434], ["Al", 0.586, 0.569, 0.6739], ["Al", 0.1466, 0.7847, 0.7567], ["O", 0.7716, 0.8063, 0.7379], ["O", 0.1795, 0.6592, 0.9058], ["Al", 0.649, 0.1257, 0.7221], ["O", 0.2165, 0.1001, 0.7831], ["O", 0.9709, 0.8148, 0.7725], ["Al", 0.3767, 0.0785, 0.755], ["O", 0.373, 0.2144, 0.6362], ["O", 0.5433, 0.4966, 0.6364], ["Si", 0.5218, 0.3414, 0.6453], ["O", 0.8485, 0.9706, 0.8184], ["O", 0.3793, 0.1034, 0.8264], ["O", 0.1397, 0.8071, 0.9583], ["O", 0.8822, 0.1582, 0.9632], ["Si", 0.8795, 0.0915, 0.6607], ["O", 0.6528, 0.3274, 0.6359], ["O", 0.0504, 0.0537, 0.7235], ["O", 0.4884, 0.7433, 0.8212], ["Si", 0.8589, 0.0127, 0.9504], ["Al", 0.2677, 0.3733, 0.8944], ["Si", 0.5387, 0.7401, 0.8533], ["Al", 0.4644, 0.7354, 0.6618], ["Si", 0.1288, 0.2362, 0.6637], ["O", 0.8113, 0.7506, 0.9078], ["Al", 0.8669, 0.8254, 0.6675], ["O", 0.3024, 0.6496, 0.6407], ["O", 0.4045, 0.6938, 0.8745], ["O", 0.7003, 0.2772, 0.9144], ["Si", 0.1568, 0.5148, 0.6549], ["Si", 0.6214, 0.7761, 0.7545], ["O", 0.4582, 0.2315, 0.9268], ["Al", 0.9887, 0.3414, 0.8602], ["O", 0.4817, 0.0083, 0.7374], ["O", 0.7044, 0.537, 0.7521], ["O", 0.188, 0.3794, 0.6436], ["O", 0.5393, 0.3834, 0.68], ["Al", 0.2017, 0.0683, 0.7057], ["O", 0.4677, 0.9876, 0.637], ["O", 0.5371, 0.08, 0.9582], ["O", 0.5726, 0.4062, 0.827], ["Al", 0.4377, 0.433, 0.8402], ["O", 0.2601, 0.1047, 0.9628], ["Si", 0.8199, 0.0246, 0.7887]]}, "structure_after_r2scan": {"lattice_angstrom": [[9.567, 5.524, 0.0], [-9.567, 5.524, 0.0], [0.0, 0.0, 46.854]], "sites_fractional": [["Ga", 0.9989, 0.5008, 0.5988], ["Ga", 0.1671, 0.8386, 0.5952], ["Ga", 0.9898, 0.9868, 0.603], ["Ga", 0.1646, 0.3329, 0.5989], ["Ga", 0.3311, 0.6694, 0.5992], ["Ga", 0.3348, 0.1677, 0.598], ["Ga", 0.5045, 0.5038, 0.5972], ["Ga", 0.6593, 0.83, 0.6019], ["Ga", 0.4975, 0.0022, 0.5986], ["Ga", 0.6696, 0.3359, 0.5971], ["Ga", 0.837, 0.6857, 0.5987], ["Ga", 0.826, 0.1596, 0.6], ["N", 0.1661, 0.6679, 0.5851], ["N", 0.3361, 0.0051, 0.5835], ["N", 0.1624, 0.1638, 0.5874], ["N", 0.3324, 0.5009, 0.5866], ["N", 0.4954, 0.8342, 0.5854], ["N", 0.5014, 0.3365, 0.5835], ["N", 0.6651, 0.6703, 0.5846], ["N", 0.8289, 0.9949, 0.5867], ["N", 0.6665, 0.167, 0.585], ["N", 0.8359, 0.5101, 0.5867], ["N", 0.0027, 0.8382, 0.5823], ["N", 0.9959, 0.3289, 0.5861], ["Ga", 0.1669, 0.6669, 0.5434], ["Ga", 0.3346, 0.0013, 0.5428], ["Ga", 0.1651, 0.1649, 0.5447], ["Ga", 0.3333, 0.5002, 0.5438], ["Ga", 0.5001, 0.8337, 0.544], ["Ga", 0.5, 0.3335, 0.5428], ["Ga", 0.667, 0.668, 0.5434], ["Ga", 0.8329, 0.9984, 0.5448], ["Ga", 0.6667, 0.1661, 0.5435], ["Ga", 0.8341, 0.5026, 0.5441], ["Ga", 0.9998, 0.8345, 0.5423], ["Ga", 0.9988, 0.3317, 0.5439], ["N", 0.0, 0.5, 0.5297], ["N", 0.1667, 0.8333, 0.5297], ["N", 0.0, 0.0, 0.5297], ["N", 0.1667, 0.3333, 0.5297], ["N", 0.3333, 0.6667, 0.5297], ["N", 0.3333, 0.1667, 0.5297], ["N", 0.5, 0.5, 0.5297], ["N", 0.6667, 0.8333, 0.5297], ["N", 0.5, 0.0, 0.5297], ["N", 0.6667, 0.3333, 0.5297], ["N", 0.8333, 0.6667, 0.5297], ["N", 0.8333, 0.1667, 0.5297], ["Ga", 0.0, 0.5, 0.488], ["Ga", 0.1667, 0.8333, 0.488], ["Ga", 0.0, 0.0, 0.488], ["Ga", 0.1667, 0.3333, 0.488], ["Ga", 0.3333, 0.6667, 0.488], ["Ga", 0.3333, 0.1667, 0.488], ["Ga", 0.5, 0.5, 0.488], ["Ga", 0.6667, 0.8333, 0.488], ["Ga", 0.5, 0.0, 0.488], ["Ga", 0.6667, 0.3333, 0.488], ["Ga", 0.8333, 0.6667, 0.488], ["Ga", 0.8333, 0.1667, 0.488], ["N", 0.1667, 0.6667, 0.4743], ["N", 0.3333, 1.0, 0.4743], ["N", 0.1667, 0.1667, 0.4743], ["N", 0.3333, 0.5, 0.4743], ["N", 0.5, 0.8333, 0.4743], ["N", 0.5, 0.3333, 0.4743], ["N", 0.6667, 0.6667, 0.4743], ["N", 0.8333, 1.0, 0.4743], ["N", 0.6667, 0.1667, 0.4743], ["N", 0.8333, 0.5, 0.4743], ["N", 0.0, 0.8333, 0.4743], ["N", 1.0, 0.3333, 0.4743], ["Ga", 0.1667, 0.6667, 0.4325], ["Ga", 0.3333, 1.0, 0.4325], ["Ga", 0.1667, 0.1667, 0.4325], ["Ga", 0.3333, 0.5, 0.4325], ["Ga", 0.5, 0.8333, 0.4325], ["Ga", 0.5, 0.3333, 0.4325], ["Ga", 0.6667, 0.6667, 0.4325], ["Ga", 0.8333, 1.0, 0.4325], ["Ga", 0.6667, 0.1667, 0.4325], ["Ga", 0.8333, 0.5, 0.4325], ["Ga", 0.0, 0.8333, 0.4325], ["Ga", 1.0, 0.3333, 0.4325], ["N", 0.0, 0.5, 0.4189], ["N", 0.1667, 0.8333, 0.4189], ["N", 0.0, 0.0, 0.4189], ["N", 0.1667, 0.3333, 0.4189], ["N", 0.3333, 0.6667, 0.4189], ["N", 0.3333, 0.1667, 0.4189], ["N", 0.5, 0.5, 0.4189], ["N", 0.6667, 0.8333, 0.4189], ["N", 0.5, 0.0, 0.4189], ["N", 0.6667, 0.3333, 0.4189], ["N", 0.8333, 0.6667, 0.4189], ["N", 0.8333, 0.1667, 0.4189], ["Ga", 0.0, 0.5, 0.3771], ["Ga", 0.1667, 0.8333, 0.3771], ["Ga", 0.0, 0.0, 0.3771], ["Ga", 0.1667, 0.3333, 0.3771], ["Ga", 0.3333, 0.6667, 0.3771], ["Ga", 0.3333, 0.1667, 0.3771], ["Ga", 0.5, 0.5, 0.3771], ["Ga", 0.6667, 0.8333, 0.3771], ["Ga", 0.5, 0.0, 0.3771], ["Ga", 0.6667, 0.3333, 0.3771], ["Ga", 0.8333, 0.6667, 0.3771], ["Ga", 0.8333, 0.1667, 0.3771], ["N", 0.1667, 0.6667, 0.3634], ["N", 0.3333, 1.0, 0.3634], ["N", 0.1667, 0.1667, 0.3634], ["N", 0.3333, 0.5, 0.3634], ["N", 0.5, 0.8333, 0.3634], ["N", 0.5, 0.3333, 0.3634], ["N", 0.6667, 0.6667, 0.3634], ["N", 0.8333, 1.0, 0.3634], ["N", 0.6667, 0.1667, 0.3634], ["N", 0.8333, 0.5, 0.3634], ["N", 0.0, 0.8333, 0.3634], ["N", 1.0, 0.3333, 0.3634], ["H", 0.3333, 1.0, 0.3417], ["H", 0.1667, 0.1667, 0.3417], ["H", 0.3333, 0.5, 0.3417], ["H", 0.5, 0.8333, 0.3417], ["H", 0.6667, 0.6667, 0.3417], ["H", 0.6667, 0.1667, 0.3417], ["H", 0.8333, 0.5, 0.3417], ["H", 0.0, 0.8333, 0.3417], ["H", 1.0, 0.3333, 0.3417], ["Ga", 0.0058, 0.5018, 0.9975], ["Ga", 0.1665, 0.8231, 0.9983], ["Ga", 0.9951, 0.9946, 0.0037], ["Ga", 0.1637, 0.3311, 0.0066], ["Ga", 0.3465, 0.6647, 0.9986], ["Ga", 0.327, 0.1569, 0.0017], ["Ga", 0.491, 0.4889, 0.001], ["Ga", 0.6651, 0.831, 0.9974], ["Ga", 0.5086, 0.0137, 0.9955], ["Ga", 0.6717, 0.3363, 0.0013], ["Ga", 0.834, 0.6663, 0.9999], ["Ga", 0.8363, 0.1638, 0.0001], ["N", 0.1773, 0.6656, 0.0125], ["N", 0.3334, 0.9936, 0.0122], ["N", 0.1645, 0.1645, 0.0149], ["N", 0.331, 0.4954, 0.0154], ["N", 0.5034, 0.8417, 0.0112], ["N", 0.4953, 0.3254, 0.0141], ["N", 0.6612, 0.6603, 0.0123], ["N", 0.8306, 0.9954, 0.0155], ["N", 0.6725, 0.1691, 0.0135], ["N", 0.8403, 0.5035, 0.0135], ["N", 0.0044, 0.8309, 0.0142], ["N", 0.9991, 0.3342, 0.0139], ["Ga", 0.1684, 0.6667, 0.0544], ["Ga", 0.3338, 0.9975, 0.0545], ["Ga", 0.1665, 0.1657, 0.0568], ["Ga", 0.3341, 0.5013, 0.0568], ["Ga", 0.5012, 0.836, 0.0538], ["Ga", 0.4997, 0.3325, 0.0557], ["Ga", 0.6667, 0.6671, 0.0546], ["Ga", 0.832, 0.9993, 0.056], ["Ga", 0.6668, 0.166, 0.055], ["Ga", 0.835, 0.501, 0.055], ["Ga", 0.0009, 0.8321, 0.0555], ["Ga", 0.9979, 0.3338, 0.0558], ["N", 0.0, 0.5, 0.0691], ["N", 0.1667, 0.8333, 0.0691], ["N", 0.0, 0.0, 0.0691], ["N", 0.1667, 0.3333, 0.0691], ["N", 0.3333, 0.6667, 0.0691], ["N", 0.3333, 0.1667, 0.0691], ["N", 0.5, 0.5, 0.0691], ["N", 0.6667, 0.8333, 0.0691], ["N", 0.5, 0.0, 0.0691], ["N", 0.6667, 0.3333, 0.0691], ["N", 0.8333, 0.6667, 0.0691], ["N", 0.8333, 0.1667, 0.0691], ["Ga", 0.0, 0.5, 0.1109], ["Ga", 0.1667, 0.8333, 0.1109], ["Ga", 0.0, 0.0, 0.1109], ["Ga", 0.1667, 0.3333, 0.1109], ["Ga", 0.3333, 0.6667, 0.1109], ["Ga", 0.3333, 0.1667, 0.1109], ["Ga", 0.5, 0.5, 0.1109], ["Ga", 0.6667, 0.8333, 0.1109], ["Ga", 0.5, 0.0, 0.1109], ["Ga", 0.6667, 0.3333, 0.1109], ["Ga", 0.8333, 0.6667, 0.1109], ["Ga", 0.8333, 0.1667, 0.1109], ["N", 0.1667, 0.6667, 0.1245], ["N", 0.3333, 1.0, 0.1245], ["N", 0.1667, 0.1667, 0.1245], ["N", 0.3333, 0.5, 0.1245], ["N", 0.5, 0.8333, 0.1245], ["N", 0.5, 0.3333, 0.1245], ["N", 0.6667, 0.6667, 0.1245], ["N", 0.8333, 1.0, 0.1245], ["N", 0.6667, 0.1667, 0.1245], ["N", 0.8333, 0.5, 0.1245], ["N", 0.0, 0.8333, 0.1245], ["N", 1.0, 0.3333, 0.1245], ["Ga", 0.1667, 0.6667, 0.1663], ["Ga", 0.3333, 1.0, 0.1663], ["Ga", 0.1667, 0.1667, 0.1663], ["Ga", 0.3333, 0.5, 0.1663], ["Ga", 0.5, 0.8333, 0.1663], ["Ga", 0.5, 0.3333, 0.1663], ["Ga", 0.6667, 0.6667, 0.1663], ["Ga", 0.8333, 1.0, 0.1663], ["Ga", 0.6667, 0.1667, 0.1663], ["Ga", 0.8333, 0.5, 0.1663], ["Ga", 0.0, 0.8333, 0.1663], ["Ga", 1.0, 0.3333, 0.1663], ["N", 0.0, 0.5, 0.18], ["N", 0.1667, 0.8333, 0.18], ["N", 0.0, 0.0, 0.18], ["N", 0.1667, 0.3333, 0.18], ["N", 0.3333, 0.6667, 0.18], ["N", 0.3333, 0.1667, 0.18], ["N", 0.5, 0.5, 0.18], ["N", 0.6667, 0.8333, 0.18], ["N", 0.5, 0.0, 0.18], ["N", 0.6667, 0.3333, 0.18], ["N", 0.8333, 0.6667, 0.18], ["N", 0.8333, 0.1667, 0.18], ["Ga", 0.0, 0.5, 0.2217], ["Ga", 0.1667, 0.8333, 0.2217], ["Ga", 0.0, 0.0, 0.2217], ["Ga", 0.1667, 0.3333, 0.2217], ["Ga", 0.3333, 0.6667, 0.2217], ["Ga", 0.3333, 0.1667, 0.2217], ["Ga", 0.5, 0.5, 0.2217], ["Ga", 0.6667, 0.8333, 0.2217], ["Ga", 0.5, 0.0, 0.2217], ["Ga", 0.6667, 0.3333, 0.2217], ["Ga", 0.8333, 0.6667, 0.2217], ["Ga", 0.8333, 0.1667, 0.2217], ["N", 0.1667, 0.6667, 0.2354], ["N", 0.3333, 1.0, 0.2354], ["N", 0.1667, 0.1667, 0.2354], ["N", 0.3333, 0.5, 0.2354], ["N", 0.5, 0.8333, 0.2354], ["N", 0.5, 0.3333, 0.2354], ["N", 0.6667, 0.6667, 0.2354], ["N", 0.8333, 1.0, 0.2354], ["N", 0.6667, 0.1667, 0.2354], ["N", 0.8333, 0.5, 0.2354], ["N", 0.0, 0.8333, 0.2354], ["N", 1.0, 0.3333, 0.2354], ["H", 0.3333, 1.0, 0.2572], ["H", 0.1667, 0.1667, 0.2572], ["H", 0.3333, 0.5, 0.2572], ["H", 0.5, 0.8333, 0.2572], ["H", 0.6667, 0.6667, 0.2572], ["H", 0.6667, 0.1667, 0.2572], ["H", 0.8333, 0.5, 0.2572], ["H", 0.0, 0.8333, 0.2572], ["H", 1.0, 0.3333, 0.2572], ["Al", 0.0658, 0.6389, 0.9347], ["O", 0.1036, 0.7132, 0.6743], ["Si", 0.2185, 0.6121, 0.8763], ["O", 0.7129, 0.8807, 0.9604], ["Al", 0.4025, 0.8279, 0.7234], ["O", 0.6646, 0.3585, 0.9637], ["O", 0.9203, 0.9366, 0.8666], ["O", 0.2898, 0.9832, 0.6794], ["O", 0.5091, 0.2181, 0.777], ["O", 0.6571, 0.2844, 0.7284], ["O", 0.9836, 0.2214, 0.6798], ["Al", 0.5253, 0.2265, 0.8158], ["O", 0.0377, 0.9072, 0.6796], ["Al", 0.8306, 0.6772, 0.7413], ["O", 0.8065, 0.392, 0.7817], ["O", 0.0191, 0.4856, 0.6368], ["O", 0.656, 0.8997, 0.7754], ["Si", 0.8143, 0.2951, 0.806], ["Si", 0.7886, 0.4216, 0.8968], ["O", 0.3657, 0.5156, 0.9158], ["O", 0.2072, 0.2406, 0.9214], ["Si", 0.2343, 0.9975, 0.8061], ["O", 0.2776, 0.9156, 0.7815], ["O", 0.3291, 0.3242, 0.8679], ["Si", 0.3259, 0.2453, 0.9409], ["O", 0.9784, 0.6601, 0.7304], ["Al", 0.0602, 0.0004, 0.7591], ["O", 0.1516, 0.4321, 0.8768], ["O", 0.0479, 0.6631, 0.7916], ["O", 0.8157, 0.1646, 0.7913], ["O", 0.7513, 0.6634, 0.6834], ["O", 0.6589, 0.8805, 0.8613], ["O", 0.089, 0.8817, 0.8214], ["O", 0.8193, 0.9504, 0.6809], ["O", 0.8861, 0.1537, 0.8583], ["O", 0.3634, 0.1746, 0.7244], ["O", 0.2212, 0.2024, 0.682], ["O", 0.8669, 0.8136, 0.6296], ["O", 0.3402, 0.4555, 0.8132], ["Al", 0.857, 0.9938, 0.7245], ["O", 0.5652, 0.6032, 0.8525], ["O", 0.9183, 0.0311, 0.7653], ["O", 0.156, 0.8903, 0.6311], ["O", 0.833, 0.6532, 0.8231], ["Si", 0.9271, 0.9112, 0.8999], ["O", 0.9698, 0.3919, 0.823], ["O", 0.6821, 0.2375, 0.827], ["O", 0.8663, 0.5568, 0.9218], ["O", 0.1762, 0.9442, 0.7378], ["Si", 0.7776, 0.6399, 0.9324], ["O", 0.2269, 0.7257, 0.7319], ["O", 0.7788, 0.1115, 0.6384], ["Al", 0.665, 0.3672, 0.7615], ["O", 0.4329, 0.8543, 0.6843], ["O", 0.7619, 0.0766, 0.7226], ["O", 0.9081, 0.4086, 0.8818], ["O", 0.5152, 0.7716, 0.7292], ["Si", 0.3897, 0.6021, 0.7978], ["O", 0.883, 0.0146, 0.9164], ["O", 0.8561, 0.7021, 0.962], ["Si", 0.5866, 0.2309, 0.9412], ["O", 0.7133, 0.4813, 0.8771], ["Si", 0.9692, 0.7454, 0.8047], ["Al", 0.5186, 0.2584, 0.7057], ["Al", 0.6924, 0.5453, 0.8449], ["Al", 0.1139, 0.5708, 0.8119], ["O", 0.4495, 0.6435, 0.9677], ["O", 0.4519, 0.6002, 0.682], ["O", 0.1352, 0.5128, 0.6887], ["Al", 0.112, 0.9505, 0.947], ["O", 0.554, 0.1308, 0.6872], ["O", 0.5958, 0.7896, 0.6382], ["Si", 0.8221, 0.9903, 0.8517], ["Si", 0.1404, 0.8631, 0.6641], ["O", 0.9885, 0.9911, 0.9638], ["O", 0.1585, 0.6328, 0.8467], ["O", 0.386, 0.3884, 0.9625], ["O", 0.2469, 0.5977, 0.7886], ["O", 0.0133, 0.1009, 0.6408], ["O", 0.073, 0.9316, 0.9116], ["O", 0.507, 0.6291, 0.7733], ["Si", 0.4393, 0.9941, 0.6695], ["Al", 0.0913, 0.6296, 0.7062], ["O", 0.6104, 0.5639, 0.9377], ["O", 0.0501, 0.5225, 0.9606], ["Si", 0.4564, 0.5443, 0.9432], ["Al", 0.5784, 0.5633, 0.6742], ["Al", 0.1312, 0.7769, 0.7562], ["O", 0.7568, 0.7962, 0.7375], ["O", 0.1673, 0.656, 0.905], ["Al", 0.636, 0.1169, 0.7221], ["O", 0.1981, 0.09, 0.7837], ["O", 0.9558, 0.8042, 0.7719], ["Al", 0.3632, 0.0686, 0.7549], ["O", 0.3727, 0.2112, 0.6362], ["O", 0.5414, 0.4931, 0.6365], ["Si", 0.5208, 0.3382, 0.6456], ["O", 0.8328, 0.9632, 0.8181], ["O", 0.362, 0.0922, 0.8265], ["O", 0.1378, 0.81, 0.9576], ["O", 0.8782, 0.158, 0.9627], ["Si", 0.8728, 0.0881, 0.6606], ["O", 0.6528, 0.3269, 0.6359], ["O", 0.0371, 0.0477, 0.7234], ["O", 0.4732, 0.7324, 0.8205], ["Si", 0.8572, 0.0133, 0.95], ["Al", 0.2579, 0.3701, 0.8943], ["Si", 0.5239, 0.7305, 0.8526], ["Al", 0.459, 0.7312, 0.6618], ["Si", 0.1217, 0.2327, 0.6638], ["O", 0.8079, 0.7521, 0.9078], ["Al", 0.8584, 0.8205, 0.6673], ["O", 0.2974, 0.6466, 0.6405], ["O", 0.39, 0.6867, 0.8736], ["O", 0.692, 0.2762, 0.9142], ["Si", 0.1521, 0.512, 0.6548], ["Si", 0.6067, 0.7659, 0.7542], ["O", 0.4548, 0.2401, 0.9271], ["Al", 0.9756, 0.3341, 0.86], ["O", 0.4681, 0.9992, 0.7371], ["O", 0.6883, 0.526, 0.7513], ["O", 0.1825, 0.3759, 0.6436], ["O", 0.5342, 0.3784, 0.6803], ["Al", 0.1886, 0.0618, 0.7059], ["O", 0.4613, 0.9835, 0.6369], ["O", 0.5312, 0.0833, 0.9583], ["O", 0.5567, 0.3941, 0.8271], ["Al", 0.4209, 0.4203, 0.84], ["O", 0.2592, 0.109, 0.9628], ["Si", 0.804, 0.0159, 0.7883]]}, "definitions": "The barrier for holes is the channel's valence edge less the insulator's, and that for electrons is the insulator's conduction edge less the channel's. By our own rule, the glass's valence edge passes over one filled level for every 20 anions, which in oxides usually puts it 0.2 to 0.7 eV under the highest, and with nitrogen can put it further. Its conduction edge passes over up to as many empty levels that are spread over fewer than ten atoms.", "run_times": ["r²SCAN and HSE06 on the channel's crystal (4 atoms): 11 s on 16 vCPUs (Intel Xeon).", "melt, quench and vibrations of the glass with PET-MAD, 6 runs (121 atoms): 1,973 to 2,787 s each on 4 vCPUs (AMD EPYC).", "r²SCAN relaxation of the glass in the DFT code, 6 runs (121 atoms): 88 to 274 s each on 16 vCPUs (AMD EPYC).", "levels of the glass in the DFT code, once with HSE06 and twice with dielectric-dependent PBE0, 6 runs (121 atoms): 221 to 248 s each on 16 vCPUs (AMD EPYC).", "melt and quench of the insulator on the channel with PET-MAD, 10 runs (298 atoms): 696 to 2,101 s each on 16 vCPUs (AMD EPYC, Intel Xeon).", "r²SCAN relaxation of the stack in the DFT code, 10 runs (388 atoms): 343 to 604 s each on 16 vCPUs (AMD EPYC, Intel Xeon)."]}